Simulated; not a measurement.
{"formula": "Y2C", "space_group": "R-3m", "property": "dilute substitutional solute", "of": {"solute": "N", "on_the_site_of": "C"}, "method": {"name": "r²SCAN+rVV10 supercell, relaxed in a fixed cell and corrected for its strain", "program": "dft", "known_error": "In pure non-magnetic metals, plain r²SCAN missed 22 measured heats of solution by 0.13 eV on average and up to 0.5, 32 changes of volume by 0.6 Å³ and up to 3.8, with transition metals' the worst, and 18 bindings with a vacancy by 0.07 eV and up to 0.2, and all three heats at saturation were 0.3 to 0.7 eV too high; no compound was checked; no magnet was checked in this functional."}, "notes": ["One atom of N took the place of one of C in a ferromagnetic supercell of 48 atoms that repeats every 10.3 Å, and the atoms were relaxed in the fixed cell.", "No site between the atoms was calculated. Each relaxation kept its starting symmetry, so a lower form with less would have been missed. Zero-point motion and the entropy of vibrations are left out."], "caution": "The crystal's structure or ground state is in some doubt; see the notes after the results.", "values": {"replaces": "C", "heat_of_solution_from_its_element_eV": -3.93, "chemical_potential_of_the_replaced_atom_for_that_heat_from_its_element_eV": -1.28, "heat_of_solution_at_saturation_eV": 0.14, "change_of_volume_Å3_per_solute_atom": -5.9}, "structure": {"cell": {"a": 3.609, "c": 18.311}, "sites": [["Y", "6c", 0, 0, 0.2601], ["C", "3a", 0, 0, 0]], "relaxed_in": "r²SCAN+rVV10", "starting_structure": "a measured one from the Crystallography Open Database"}, "ground_state": {"method": "r²SCAN+rVV10", "program": "dft", "energy_above_hull_meV_per_atom": 0, "magnetic_order": "ferromagnetic"}, "notes_on_the_results": {"notes": ["Its heat of solution on C is −3.93 eV, counted from N₂ molecules, so dissolving it gives off heat. That is for the growth of the host that favours the solute most, with a chemical potential, counted from the element at 0 K, of −1.28 eV for C, in equilibrium with elemental Y. At saturation the heat on C is 0.14 eV, with chemical potentials, counted from the elements at 0 K, of −4.07 eV for N and −1.28 eV for C, in equilibrium with elemental Y and solid YN from the Materials Project. The higher that is, the less dissolves there. The other elements' sites weren't calculated, and may be cheaper.", "Relaxing moves the nearest atoms: 6 Y by 0.02 Å inwards on average. By the cell's stress and the host's bulk modulus, each atom of N would shrink the crystal by 5.9 Å³, or 26% of a mean atom's volume. The N has next to no moment. It changes the crystal's net moment by +0.09 μB.", "The remaining notes are on the crystal's structure and ground state.", "Learned potentials relaxed some other structures of this formula and put them higher, and DFT didn't calculate them, so one may still be lower.", "DFT often gives a metal weak moments that the real one lacks, so this one's may not be real."]}, "run_times": {"this_property": ["Choice of a supercell: 3 s on 16 vCPUs (AMD EPYC).", "r²SCAN+rVV10 single point, 3 runs (3 atoms, 2,048 k-points, spin-polarised): 19 to 20 s each on 4 vCPUs (AMD EPYC), summing to 58 s.", "r²SCAN+rVV10 single point (48 atoms, 128 k-points, spin-polarised): 2.7 min on 16 vCPUs (AMD EPYC).", "r²SCAN+rVV10 relaxation in a fixed cell, 2 runs (48 atoms, 3×3×3 k-mesh, spin-polarised, 4 steps): 54 to 64 s each on 16 vCPUs (AMD EPYC).", "Together these used 79 vCPU-minutes.", "Its runs, timed or not, include those on the perfect crystal, but not any shared ones behind its elements' energies and its competing phases."]}}